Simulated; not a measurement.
{"film": "amorphous In–Nb oxide (In:Nb = 5:1)", "atoms_in_a_cell": {"In": 50, "Nb": 10, "O": 100}, "method": "Plane-wave PAW calculations in our DFT code, on periodic amorphous cells of 52 to 72 metal atoms, which a learned potential quenched and r²SCAN relaxed. The other methods are single points there, and the nuclei are at rest. DD-PBE0 has 1/ε∞ of exact exchange, and HISS is a double range-separated hybrid. DD-RSH-CAM has Thomas and Fermi's range here, counting any filled outer d shells, which isn't fitted to ε(q) as the published method's is. In the gaps that share is 0.242 and that range 1.26 Å⁻¹, while for ε∞ DD-PBE0's share is 1.11 over r²SCAN's ε∞ of the cell. The structures are from the one k-point (¼, ¼, ¼), and the levels and masses from a 2×2×2 mesh that includes Γ. Permittivities are by perturbation theory, with the field on a shifted 2×2×2 mesh in r²SCAN, and at that one k-point in DD-PBE0, which lowered a hybrid's ε∞ by 1% in a cell of InGaZnO₄. The middle of the smooth cutoff is at 540 eV, or 510 in the hybrids and 570 in TASK, and the ageing's trials were at 330.", "film's_making": "The film is modelled by 6 cubic and periodic cells of 160 atoms, with no surface and no hydrogen of their own. They're fully oxidised (In at +3, Nb at +5), so no cation dopes them, and they have no carriers. A learned potential cooled each from a melt, at 30 K/ps from 1,900 to 700 K, at no pressure. Its cations began mixed at random, and cells so small can't show whether they would separate. r²SCAN relaxed the cells to zero pressure, though a cube keeps a shear stress, mostly of 1 to 2 GPa, and aged them: it put a vacancy (neutral, and +2) or a proton at each O, or a hydride beside each metal atom, relaxed, undid that and relaxed again, and kept forms that were over 0.04 eV lower with no O–O or metal–metal bond. A wider search can still find lower ones. A sputtered or ALD film isn't made so, and its structure may differ.", "definitions": "The gap is from the highest filled level to the lowest empty one. The former is a localised tail state, so it isn't a Tauc gap. An edge's zero is the electrostatic potential within 0.5 Å of the O nuclei, less the free atom's, as a mean. It depends on the PAW datasets, so only changes between films in one method mean anything. Those aren't band offsets, since the zero moves with O's neighbours, as a core level does. The mass is the mean of three at the conduction band's minimum, with no carriers. The ions' part is harmonic and at fixed strain, and one soft mode can raise it greatly, so a film's is its cells' median. A metal atom is bonded to each O within 2.65 Å for In and 2.65 Å for Nb. The number of atoms that a state is spread over is the inverse of the sum of their shares' squares. Bragg strength is the mean of the three largest |⟨exp(ik·r)⟩|², and crystal-like atoms are counted by Steinhardt's q₆, each for the more ordered of the cations and the anions. A cell that passed 0.35 or 25% was dropped.", "known_errors": "The following tests are of the same methods in amorphous In–Ga–Zn oxides, and not in this film. In one cell of InGaZnO₄, Γ alone gave gaps within 0.05 eV (1.1%) of this mesh's in r²SCAN, TASK, HSE06, PBE0, DD-RSH-CAM and G₀W₀, and finer meshes raised r²SCAN's ε∞ by 0.4%. G₀W₀'s gap there, at Γ, was 21% wider from HSE06 than from r²SCAN. Before any ageing, eight cells of InGaZnO₄ that were three times as large had mean gaps at Γ 11 ± 4% narrower in r²SCAN and 7 ± 2% in HSE06 than eight of 168 atoms (with standard errors). So the gap isn't converged in size, probably since a larger cell holds a deeper tail state. In r²SCAN those cells were 1.3 ± 0.8% denser, and their mean bonds 0.1 to 0.2% longer. For ten cells drawn at random across the films, r²SCAN in VASP (at 600 eV, with its own PAW datasets) gave gaps at Γ 1.2 to 2.7% narrower than our DFT code's, and pressures of 0.8 to 1.1 GPa, which our DFT code's stiffnesses turn into 0.8 to 1.2% more volume. With harder datasets, at 750 eV and Γ alone, one of them had −0.6 GPa.", "lab_check": "Measured amorphous oxides with Sn, Si or Mg were compared with the nearest of our films, or with a mean of two. Films with W, Al, Hf or any other added cation weren't checked, nor were any masses, edges or permittivities. Four densities, of In–Si and In–Sn oxides, were 7.2% off in r²SCAN (root mean square), and their changes by 60% of the measured ones, which misses our bars of 5 and 50%. In–Si's three were 5 to 9% too high and In–Sn's 4% too low, but they were measured in different ways. With no bar set, ours were 16 and 21% denser than an ALD Sn–Zn oxide and SnO₂ from solution. The peaks of nine In–O, Sn–O and Zn–O bond lengths were 0.8% off (root mean square), within our bar of 2%. Against six measured gaps of oxides with Sn or Mg, HSE06's were 17 to 45% too narrow (31% on average), which misses our bar of 15%, r²SCAN's 63% and TASK's 36%, while DD-RSH-CAM's were on average 18% too wide. HISS's and DD-PBE0's were 12 and 15% off, either way (root mean squares). No method gave the changes from film to film better than guessing none, though the papers' ways of reading a gap differ by about as much as their films do. A measured gap is an extrapolated onset, which leaves out the tail states that set these.", "cell": 2, "structure_in_r²SCAN": {"cube's_side_Å": 12.8415, "positions_Å": ["In 4.014 5.141 9.914", "In 3.904 6.156 0.029", "In 3.394 1.311 2.438", "In 6.966 10.043 9.210", "In 1.458 4.276 0.861", "In 11.596 2.200 2.485", "In 6.848 5.005 12.083", "In 8.549 9.747 4.890", "In 11.890 5.610 2.869", "In 8.497 8.038 11.812", "In 3.734 10.148 8.726", "In 9.632 2.631 7.318", "In 5.779 11.566 4.276", "In 0.916 10.819 7.503", "In 9.779 12.430 1.009", "In 3.786 0.799 9.242", "In 6.728 1.399 2.131", "In 4.345 2.874 12.401", "In 11.220 8.885 2.536", "In 2.533 9.586 4.882", "In 10.236 12.096 7.539", "In 1.368 7.936 1.570", "In 6.097 12.623 12.363", "In 3.827 11.001 2.038", "In 11.118 9.760 12.417", "In 9.116 0.457 4.602", "In 3.100 12.806 5.848", "In 9.350 4.069 0.949", "In 5.576 2.186 5.023", "In 4.775 8.018 2.717", "In 1.641 9.006 10.890", "In 12.124 6.524 12.065", "In 7.622 10.282 1.806", "In 0.869 4.553 9.829", "In 1.156 3.017 4.454", "In 11.693 8.962 5.930", "In 12.604 11.881 10.612", "In 5.701 4.641 2.783", "In 1.750 7.150 7.896", "In 6.789 2.781 9.335", "In 6.759 12.682 7.522", "In 8.842 11.987 10.540", "In 8.576 3.565 4.029", "In 0.445 11.710 1.010", "In 9.898 5.484 9.395", "In 2.893 12.210 11.868", "In 10.714 9.466 9.254", "In 5.312 9.185 12.067", "In 6.662 6.792 9.422", "In 6.558 4.779 6.774", "Nb 8.327 6.855 2.519", "Nb 5.787 8.379 6.302", "Nb 9.506 2.216 11.095", "Nb 8.941 7.472 6.952", "Nb 11.999 5.613 6.578", "Nb 12.518 12.348 4.684", "Nb 3.542 6.240 5.383", "Nb 12.545 1.907 12.087", "Nb 0.364 1.385 7.825", "Nb 2.818 3.598 7.085", "O 10.791 12.117 5.382", "O 10.274 7.024 2.273", "O 8.390 3.504 12.000", "O 7.165 8.856 0.349", "O 2.682 1.330 7.565", "O 12.627 7.476 7.040", "O 8.245 6.145 10.716", "O 8.332 11.415 8.503", "O 6.741 8.552 10.581", "O 2.890 10.875 6.818", "O 10.734 4.575 7.479", "O 4.059 1.022 11.312", "O 9.919 7.594 8.769", "O 8.220 5.864 7.774", "O 0.864 12.754 6.140", "O 5.337 0.212 5.812", "O 10.584 9.528 4.336", "O 8.189 8.678 3.079", "O 5.068 12.811 2.607", "O 1.048 7.626 12.297", "O 4.248 8.088 0.667", "O 4.505 8.472 7.623", "O 12.384 5.335 0.836", "O 4.087 5.947 3.622", "O 12.825 7.502 3.095", "O 2.139 6.306 9.786", "O 10.517 7.768 12.286", "O 9.407 9.841 10.931", "O 2.702 1.511 4.393", "O 5.524 11.154 8.289", "O 7.366 1.470 4.105", "O 0.516 12.522 8.726", "O 10.018 0.801 2.650", "O 12.368 4.944 4.913", "O 3.293 5.554 7.295", "O 7.556 12.306 1.176", "O 3.533 11.354 4.246", "O 8.301 5.930 0.711", "O 7.566 3.054 7.423", "O 4.603 11.136 12.818", "O 11.839 5.534 10.283", "O 4.554 3.190 6.582", "O 5.317 6.354 11.187", "O 11.544 11.861 12.578", "O 0.418 3.635 2.656", "O 2.448 12.426 1.289", "O 1.022 2.779 6.523", "O 8.236 1.277 9.953", "O 1.335 10.857 12.002", "O 2.844 3.622 8.993", "O 9.155 0.513 12.101", "O 12.633 9.561 1.142", "O 5.918 1.643 0.279", "O 6.886 11.367 11.003", "O 3.078 4.544 11.778", "O 8.581 5.674 3.839", "O 5.632 10.022 2.677", "O 0.566 3.529 11.828", "O 2.803 2.642 0.996", "O 0.522 10.245 5.375", "O 2.224 7.561 5.746", "O 0.393 2.571 9.158", "O 0.938 0.625 11.462", "O 11.321 1.246 7.510", "O 12.764 11.666 3.020", "O 2.736 9.161 2.700", "O 1.694 9.159 8.704", "O 12.332 9.664 10.575", "O 0.644 5.169 7.694", "O 9.535 3.397 9.513", "O 2.515 4.518 5.246", "O 9.427 9.367 6.807", "O 10.726 11.800 9.590", "O 6.443 10.077 5.707", "O 3.744 9.173 10.653", "O 5.752 5.089 8.683", "O 8.639 0.437 6.722", "O 10.716 2.716 12.822", "O 2.363 6.054 1.432", "O 4.436 8.363 4.831", "O 10.445 3.953 2.717", "O 7.106 8.280 7.946", "O 6.599 4.082 4.801", "O 5.674 1.213 8.621", "O 7.673 3.402 2.116", "O 5.311 4.655 0.687", "O 12.683 1.169 1.017", "O 6.359 6.655 2.514", "O 9.804 2.483 5.229", "O 11.688 10.361 7.575", "O 2.991 11.822 9.768", "O 5.402 6.399 6.044", "O 5.698 3.591 10.868", "O 10.447 6.862 5.973", "O 5.000 2.665 3.054", "O 12.530 1.339 4.204", "O 9.803 10.311 1.315", "O 11.288 1.523 10.702", "O 7.638 7.700 5.581", "O 7.966 11.509 3.938"], "greatest_shear_stress_from_being_held_cubic_GPa": 2.3}, "network_in_r²SCAN": {"percent_of_atoms_by_their_number_of_bonds": {"In": {"4": 4, "5": 32, "6": 64}, "Nb": {"5": 40, "6": 60}, "O": {"2": 5, "3": 54, "4": 41}}, "bonds'_quartiles_Å": {"In–O": [2.114, 2.167, 2.234], "Nb–O": [1.904, 1.957, 2.047]}, "percent_of_linked_polyhedra_that_share": {"a corner": 68, "an edge": 32, "a face": 0}, "radius_of_a_cell's_widest_void_to_the_nuclei_Å": 2.3, "Bragg_strength": 0.13, "percent_of_crystal-like_atoms": 1, "mean_Bader_charges_e": {"In": 1.95, "Nb": 2.81, "O": -1.26}}, "edge_states_in_HSE06": {"highest_filled": {"atoms_that_it_is_spread_over": 7, "percent_on": {"In": 5, "Nb": 0, "O": 95}}, "lowest_empty": {"atoms_that_it_is_spread_over": 135, "percent_on": {"In": 43, "Nb": 2, "O": 55}}}, "warnings_on_these_values": ["permittivities: soft_polar_mode", "DD-PBE0's ε∞: coarse_field_mesh"], "values": {"gap, in eV": {"r²SCAN": 1.8, "TASK": 2.73, "HSE06": 2.78, "HISS": 3.69, "DD-PBE0": 3.42, "DD-RSH-CAM": 4.13}, "valence edge against a reference at the O atoms, in eV": {"r²SCAN": -10.44, "TASK": -10.98, "HSE06": -11.17, "HISS": -12.2, "DD-PBE0": -11.52, "DD-RSH-CAM": -12.25}, "conduction edge against a reference at the O atoms, in eV": {"r²SCAN": -8.64, "TASK": -8.25, "HSE06": -8.38, "HISS": -8.51, "DD-PBE0": -8.11, "DD-RSH-CAM": -8.12}, "electron's effective mass, in m₀": {"r²SCAN": 0.313, "TASK": 0.369, "HSE06": 0.322}, "optical permittivity ε∞": {"r²SCAN": 4.52, "DD-PBE0": 4.13}, "ions' part of the static permittivity": {"r²SCAN": 13.3}, "density, in g/cm³": {"r²SCAN": 6.48}, "mean In–O bond, in Å": {"r²SCAN": 2.186}, "mean Nb–O bond, in Å": {"r²SCAN": 1.994}, "mean number of bonds of In": {"r²SCAN": 5.6}, "mean number of bonds of Nb": {"r²SCAN": 5.6}, "mean number of bonds of O": {"r²SCAN": 3.36}}, "ageing_in_r²SCAN": {"trials": 1037, "distinct_lower_forms_found,_summed_over_their_rounds": 10, "lower_forms_taken": 3, "each_cell's_fall_in_energy_eV": [0.61], "like_trials_afterwards_at_random_sites": 24, "falls_of_over_0.04_eV_in_those": []}, "note_on_the_runs": "A run of the ageing, or of its test, holds up to about 50 relaxations, of which only the longest gives the steps and atoms below. A figure in a warning there is one run's.", "run_times": ["anneals by molecular dynamics, and relaxations with a learned potential, and not DFT, 3 runs (160 atoms): 140 to 949 s each on one shared H100.", "r²SCAN relaxation of the atoms and the volume, in our DFT code, 4 runs (160 atoms): 49 to 70 s each on 16 vCPUs (AMD EPYC).", "rough r²SCAN relaxations that age the cell, in our DFT code, 347 runs (159 to 161 atoms): 139 to 3,049 s each on 8 vCPUs (AMD EPYC, Intel Xeon).", "r²SCAN relaxations of the ageing's lower forms, in our DFT code, 3 runs (160 atoms): 70 to 337 s each on 16 vCPUs (AMD EPYC, Intel Xeon).", "permittivities by perturbation theory, in r²SCAN and then DD-PBE0, in our DFT code (160 atoms): 77 s on one H100.", "single points in r²SCAN, TASK, HSE06, HISS, DD-PBE0, DD-RSH-CAM, with the search for lower states, in our DFT code (160 atoms): 196 s on one H100.", "effective masses by perturbation theory, in r²SCAN, TASK and HSE06, in our DFT code (160 atoms): 25 s on one H100.", "r²SCAN relaxations that test the cell's ageing, in our DFT code (161 atoms): 1,901 s on 16 vCPUs (AMD EPYC)."]}